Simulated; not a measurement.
{"formula": "OsOBr2", "space_group": "Immm", "property": "Bader charges", "method": {"name": "r²SCAN+rVV10, with Bader's analysis of the density", "program": "our DFT code", "known_error": "In our tests on over 100 crystals, our DFT code's and VASP's mean charges of an element differed by 0.01 e in the median, and by about 0.3 e at most, in perchlorates, where our DFT code's match a calculation with all the electrons."}, "notes": ["A Bader charge is not an oxidation state: in a salt it's usually smaller, and in an alloy it also counts how the atoms share the space.", "Our own script averages the atoms' charges, and gives any maximum of the density on a bond between two like atoms of a non-metal or metalloid to those atoms.", "The values leave out spin–orbit coupling.", "The remaining notes are on the crystal's structure and ground state.", "Without a U, the gap in r²SCAN+rVV10 of a compound with moments on an open d shell can be several times too narrow.", "r²SCAN+rVV10 can choose the wrong magnetic order, or give one to a crystal that really has none."], "caution": "The crystal's structure or ground state is in some doubt; see the notes after the results.", "structure": {"cell": {"a": 3.701, "b": 3.767, "c": 11.91}, "sites": [["Os", "2a", 0, 0, 0], ["O", "2b", 0, 0.5, 0.5], ["Br", "4j", 0.5, 0, 0.3577]], "relaxed_in": "r²SCAN+rVV10", "starting_structure": "a calculated one from the Open Quantum Materials Database"}, "values": {"mean_charges_e": {"Os": 1.51, "O": -0.94, "Br": -0.28}, "mean_basin_volumes_Å3": {"Os": 14.4, "O": 12.4, "Br": 28.1}}, "ground_state": {"method": "r²SCAN+rVV10", "program": "our DFT code", "energy_above_hull_meV_per_atom": 0, "magnetic_order": "antiferromagnetic"}, "notes_on_the_results": {"notes": ["The remaining notes are on the crystal's structure and ground state.", "The crystal's relaxation began in space group C2/m with 4 atoms in the primitive cell, and ended within 0.03 Å of the higher symmetry of space group Immm.", "The ground state leaves out spin–orbit coupling, which is strong on Os, and can change or remove the moments, and with them the order and any gap.", "By the formula's charges, its Os has four 5d electrons, and in an octahedron spin–orbit coupling usually leaves such an ion with no moment (J = 0). So the real crystal may well have no moments on Os, and no order of them. In our tests K₂OsBr₆ and Ba₂YIrO₆ kept their moments even with the coupling, though both are really non-magnetic (Warzanowski et al., doi:10.1103/PhysRevB.108.125120, 2023; and Hammerath et al., arXiv:1707.06027, 2017)."]}, "run_times": {"this_property": ["Our DFT code, r²SCAN+rVV10 single point with Bader charges (8 atoms, 240 k-points, spin-polarised): 31 s on 16 vCPUs (Intel Xeon)."]}}